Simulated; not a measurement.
{"formula": "Ti4NbS8", "space_group": "R-3m", "property": "magnetic moments under pressure", "method": {"name": "r²SCAN, from cells of slightly less and more volume with the shape and atoms relaxed, at 0 K", "program": "dft", "known_error": "In our tests of r²SCAN on three strongly magnetic metals, the net moment's fall with pressure was within 12% of the measured one in two of them, but three times too small in YFe₂, and in 29 crystals whose d ln m/d ln V was 1 or more, another meta-GGA found no magnetic order in half, and typically differed by a factor of two in the rest."}, "caution": "The crystal's structure or ground state is in some doubt; see the notes after the results.", "structure": {"cell": {"a": 6.903, "c": 17.106}, "sites": [["Ti", "3a", 0, 0, 0], ["Ti", "9e", 0.5, 0, 0], ["Nb", "3b", 0, 0, 0.5], ["S", "6c", 0, 0, 0.2535], ["S", "18h", 0.1638, 0.8362, 0.0841]], "relaxed_in": "r²SCAN", "starting_structure": "a calculated one from the Alexandria database"}, "values": {"log_moment_slope_with_log_volume": 4.14, "hydrostatic_bulk_modulus_GPa": 85.2}, "ground_state": {"method": "r²SCAN", "program": "dft", "energy_above_hull_meV_per_atom": 63, "magnetic_order": "ferromagnetic", "kind_of_order_is_decided_in_this_method": false}, "notes_on_the_results": {"notes": ["With 2% less and more volume (steps of 0.02 in ln V), and the shape and atoms relaxed, in the same magnetic order, the pressure changes by +1.78 and −1.63 GPa, which is a bulk modulus of 85.2 GPa. Each 1% of volume changes a by 0.30% and c by 0.41%.", "The integral of the spin density's size, which is 0.06 μB per atom, changes by −8.20% when squeezed and by +8.34% when stretched, so d ln m/d ln V is 4.14. The net moment changes by −0.016 and +0.005 μB per formula unit.", "The remaining notes are on the crystal's structure and ground state.", "The magnetic order is undecided, since the lowest states are too close to rank with confidence. DFT often gives a metal weak moments that the real one lacks, so this one's may not be real."]}, "run_times": {"this_property": ["r²SCAN relaxation in a fixed cell, 5 runs (13 atoms, 7×7×7 k-mesh, spin-polarised): from 15 s (3 steps) to 70 s (4 steps) on 16 vCPUs, summing to 2.7 min."]}}